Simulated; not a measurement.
{"formula": "Sc2Ni3Ga", "space_group": "P6_3/mmc", "property": "optical response and colour of a metal", "method": {"name": "r²SCAN", "program": "dft", "known_error": "In our tests on 21 metals, its reflectance near 633 nm missed the measured one by 4 percentage points in the median, but by 19 to 28 in copper, TiN and AuAl₂, and in an earlier test by 38 in VN."}, "notes": ["The spectrum is that of independent particles, without local fields or spin–orbit coupling. The free electrons' damping isn't calculated, but taken as 0.1 eV. The transitions between bands are smeared by 0.1 eV, and their lifetimes, which would smooth peaks and dips, are left out.", "A reflectance is a flat surface's at normal incidence, and the colour is that of its mirror reflection in daylight. They and ε are means over polarisations. The film is free-standing and has that mean ε, and the sunlight is AM1.5G. The sphere is far smaller than the wavelength, and a value for a range is a mean over photon energy.", "The lowest plasmon is taken as the first energy at which ε₁ rises through zero with an ε₂ under 2, or under 5 if that zero is sharp. The strongest peak of energy loss can lie far higher. Over 8 eV ε₁ often grazes zero, so the plasmon can be many eV wide, and another zero could have counted. Its energy hasn't been tested against measurement."], "structure": {"cell": {"a": 5.005, "c": 7.82}, "sites": [["Sc", "4f", "1/3", "2/3", 0.0611], ["Ni", "6h", 0.8293, 0.6586, 0.25], ["Ga", "2a", 0, 0, 0]], "relaxed_in": "r²SCAN", "starting_structure": "a calculated one from the Open Quantum Materials Database"}, "values": {"unscreened_plasma_energy_of_free_electrons_eV": 3.45, "least_unscreened_plasma_energy_over_polarisations_eV": 2.81, "polarisation_of_plasmon_and_onset": "along c", "lowest_plasmon_eV": 14.45, "interband_onset_eV": null, "reflectance_percent": {"450 nm": 58, "550 nm": 58, "633 nm": 65, "650 nm": 64}, "permittivity_at_633_nm": {"ε1": -9.0, "ε2": 26}, "interband_ε2": {"0.5 eV": 51, "0.75 eV": 43, "1 eV": 35, "1.25 eV": 39, "1.5 eV": 30, "2 eV": 24, "3 eV": 11, "5 eV": 6.4}, "plasmonic_quality_−ε1/ε2_at_633_nm": 0.34, "colour_CIELAB": {"L*": 82, "a*": 3, "b*": 3, "C*": 4}, "sunlight_absorbed_by_an_opaque_piece_percent": 38, "daylight_through_a_10_nm_film_percent": 23, "width_of_hyperbolic_range_eV": 0.0, "absorption_of_a_small_sphere_in_water_um2_per_um3": {"400 to 700 nm": 17, "700 to 1350 nm": 4.2}, "mean_interband_ε2_from_800_to_2500_nm": 38}, "ground_state": {"method": "r²SCAN", "program": "dft", "energy_above_hull_meV_per_atom": 0, "magnetic_order": "none"}, "notes_on_the_results": {"notes": ["The free electrons' plasma energy is 3.45 eV (2.8 across c and 4.5 along c). The plasmon is given for light polarised along c, where the crystal conducts best. That polarisation's ε₁ first rises through zero at 3.57 eV, but with an ε₂ of 10 that is too damped to count as a plasmon. The lowest zero that is sharp, or has little loss, is the plasmon at 14.45 eV.", "Up to 8 eV, the mean ε₂ of the transitions between bands has a local peak of 12 at 3.8 eV. For light polarised along c, the ε₂ of the transitions between bands is already over 1 at 0.3 eV, the lowest energy that is looked at, so no onset is given. A clear window, in which it stays under 1 just above the plasmon, is looked for only where the plasmon lies under 5 eV.", "At 633 nm, depending on the polarisation, it reflects 66% across c and 62% along c, a contrast of 5 points by the unrounded values.", "Between 0.5 and 5 eV, a small sphere of it in water absorbs with its most prominent peak at 3.44 eV, where its cross-section for each volume is 39 μm² per μm³ and ε is −2.3 + 9.1i for the polarisation that absorbs most. By 5 eV that cross-section has risen further, to 83. The sphere's plasmon needs ε₁ near −3.5 and a small ε₂.", "From 0.54 eV to 1.45 eV, ε₁ is negative for one polarisation and positive for another. But to count as hyperbolic it has to be larger in size than ε₂ in both, and no such range is 0.05 eV wide. Within that stretch it comes nearest at 1.00 eV, where ε is 17 + 39i across c and −20 + 32i along c."]}, "run_times": {"this_property": ["r²SCAN single point with independent-particle optics (12 atoms, 486 k-points, 197 bands, k·p interpolation between the k-points): 3.1 min on 4 vCPUs (AMD EPYC)."]}}